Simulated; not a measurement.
{"formula": "NbAuZn", "space_group": "I4mm", "property": "Mössbauer parameters", "of": {"nucleus": "197Au"}, "method": {"name": "r²SCAN", "program": "dft", "known_error": "Those of linear gold(I) were 11 to 38% too small, and those of square-planar gold(III) up to 1.9 mm/s off, most of all where the measured one is near zero."}, "notes": ["Spin–orbit coupling is left out, which can move the gradients at and beside Au. In our tests it moved some heavy elements' by next to nothing, and Bi's in Bi₂Se₃ by over half.", "The line was fitted to shifts from −1.47 to +2.45 mm/s, so one outside that range may be further off."], "structure": {"cell": {"a": 2.921, "c": 11.415}, "sites": [["Nb", "2a", 0, 0, 0], ["Au", "2a", 0, 0, 0.3189], ["Zn", "2a", 0, 0, 0.6625]], "relaxed_in": "r²SCAN", "starting_structure": "a calculated one from the Alexandria database"}, "values": {"sites": {"Au": {"isomer_shift_mm_per_s": null, "quadrupole_splitting_mm_per_s": -0.82, "Vzz_1e21_V_per_m2": -7.75, "asymmetry": 0, "Vzz_axis": "along c"}}}, "ground_state": {"method": "r²SCAN", "program": "dft", "energy_above_hull_meV_per_atom": 22, "magnetic_order": "none"}, "notes_on_the_results": {"notes": ["The parameters are for atoms at rest. Velocities are for the γ ray of 77.3 keV. The splitting has the sign of eQVzz, for the ground level's tabulated quadrupole moment Q of +547 mb (Stone, IAEA, INDC(NDS)-0833, 2021).", "At Au the isomer shift comes out as +2.90 mm/s.", "By Löwdin's projections in the DFT code, Au's d orbitals hold 9.66 electrons, and dxy + dx²−y² − (dxz + dyz)/2 − dz² is +0.03, with z along the axis of Vzz. These counts move charge from anions to cations, so they compare only between sites with like neighbours, and to about 0.03 electron. A positive imbalance makes Vzz more positive, but uneven p orbitals, which aren't counted, often outweigh it.", "The isomer shift is against a source in Pt, from the density at the nucleus by a straight line that is fitted to the measured shifts of 12 sites. It misses those by nearly a fifth of their range, so the shift isn't given as a value."]}, "run_times": {"this_property": ["r²SCAN single point with electric field gradients (3 atoms, 21,600 k-points): 85 s on 4 vCPUs (Intel Xeon).", "r²SCAN single point with electric field gradients on a coarser k-mesh as a check (3 atoms, 8,000 k-points): 36 s on 4 vCPUs (Intel Xeon).", "r²SCAN single point (3 atoms, 4,096 k-points): 27 s on 4 vCPUs (AMD EPYC).", "Together these used 9.9 vCPU-minutes."]}}